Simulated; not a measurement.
{"formula": "Li2CuIBr2", "space_group": "Cmc2_1", "property": "effective masses", "method": {"name": "r²SCAN+rVV10 without spin–orbit coupling or phonons, as the bare bands' conductivity masses, averaged over each edge's carriers at 300 K", "program": "The DFT code and BoltzTraP2 26.3.1", "known_error": "We have no test on bands as narrow as its holes', whose masses depend strongly on the functional, and whose real carriers often hop as small polarons, while in our tests the electrons' masses of 12 semiconductors were 8% off HSE06's."}, "notes": ["A carrier's mass is the harmonic mean over directions.", "The distance to the next band is the least at one k-point, among the states within 0.1 eV of the edge.", "Spin–orbit coupling on its heavy atoms can change the masses markedly.", "The remaining notes are on the crystal's structure and ground state.", "r²SCAN binds monovalent Cu in halides too weakly against divalent Cu and the metal, by 0.3 to 0.5 eV for each Cu atom in our tests against measurement. So it makes the real CuCl, CuBr and CuI unstable, and halides with less Cu too stable.", "r²SCAN+rVV10 puts Cu's and Ag's filled d levels too high, so such a compound's gap is typically 1 to 2 eV too narrow, and can close."], "values": {"electron_mass_mₑ": 0.34, "electron_masses_by_direction_mₑ": {"along c": 0.32, "along b": 0.35, "along a": 0.35}, "electron_density_of_states_mass_mₑ": 0.33, "effective_density_of_conduction_states_at_300_K_per_cm3": 4.8e+18, "conduction_bottom_at": "Γ", "distance_to_the_next_conduction_band_eV": 1.1, "hole_mass_mₑ": 7.5, "hole_masses_by_direction_mₑ": {"along c": 3.2, "along b": 15, "along a": 49}, "hole_density_of_states_mass_mₑ": 13, "effective_density_of_valence_states_at_300_K_per_cm3": 1.2e+21, "valence_top_at": "Γ", "distance_to_the_next_valence_band_eV": 0.0}, "structure": {"cell": {"a": 12.349, "b": 7.226, "c": 6.883}, "sites": [["Li", "8b", 0.1784, 0.1527, 0], ["Cu", "4a", 0, 0.3305, 0.4816], ["I", "4a", 0, 0.3341, 0.8549], ["Br", "8b", 0.1645, 0.1686, 0.364]], "relaxed_in": "r²SCAN+rVV10", "starting_structure": "a calculated one from the Alexandria database"}, "ground_state": {"method": "r²SCAN+rVV10", "program": "dft", "energy_above_hull_meV_per_atom": 68, "magnetic_order": "none"}, "run_times": {"this_property": ["r²SCAN+rVV10 single point with band energies, 6 runs (12 atoms, 36 k-points): from 5 s (bands at 39 k-points) to 41 s (bands at 233 k-points) on 16 vCPUs, summing to 2.5 min.", "r²SCAN+rVV10 single point with band energies (12 atoms, 36 k-points, bands at 1 k-point): 14 s on 4 vCPUs (Intel Xeon).", "BoltzTraP2, band interpolation and Boltzmann transport (12 atoms, 7 bands, 507 irreducible k-points): 18 s on 4 vCPUs (AMD EPYC).", "Together these used 41 vCPU-minutes."]}}